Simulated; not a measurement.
{"formula": "CsCdInTe3", "space_group": "C2/c", "property": "relaxed structure and ground state", "method": {"name": "vdW-DF2", "program": "VASP 6.6.1", "in_general": "The crystal is relaxed with density functional theory in VASP, a plane-wave PAW code, using vdW-DF2, a nonlocal van der Waals functional, with spin. DFT starts from a learned potential's guess (PET-MAD or PET-OMat) where that lies near the starting structure, and from the starting structure too where the guess goes far. A few collinear magnetic orders are tried wherever a moment survives, and the relaxation keeps the starting symmetry unless such an order lowers it. All this is at 0 K, for perfectly ordered crystals, without zero-point energy, spin–orbit coupling or a Hubbard U. VASP gives the energies, forces and stresses, and our own optimiser moves the atoms and the cell, with the stress corrected for the finite cutoff.", "caveats": ["Spin–orbit coupling, which is left out, may narrow this gap. In our tests on 257 tellurides, pooled over methods from PBE and r²SCAN to hybrids and G₀W₀, it took 0.2 eV off the gap in the median, and up to 0.6."]}, "structure": {"cell": {"a": 13.139, "b": 13.139, "c": 25.347, "beta": 97.45}, "sites": [["Cs", "8f", 0.0816, 0.312, 0.0774], ["Cs", "8f", 0.1677, 0.0628, 0.4226], ["Cd", "4e", 0, 0.4397, 0.25], ["Cd", "4e", 0, 0.9353, 0.25], ["Cd", "8f", 0.2478, 0.3125, 0.7499], ["In", "8f", 0.0326, 0.3125, 0.8803], ["In", "8f", 0.2176, 0.0624, 0.6201], ["Te", "8f", 0.0745, 0.1873, 0.5489], ["Te", "8f", 0.0973, 0.0724, 0.1785], ["Te", "8f", 0.1172, 0.4477, 0.6783], ["Te", "8f", 0.133, 0.3026, 0.3216], ["Te", "8f", 0.1531, 0.1774, 0.8216], ["Te", "8f", 0.1755, 0.4372, 0.9512]], "relaxed_in": "vdW-DF2", "starting_structure": "a measured one from the Crystallography Open Database", "before_relaxation": {"space_group": "C2/c", "cell": {"a": 12.523, "b": 12.517, "c": 24.441, "beta": 97.38}, "sites": [["Cs", "8f", 0.0813, 0.3122, 0.0762], ["Cs", "8f", 0.1681, 0.0627, 0.4238], ["Cd", "4e", 0, 0.4395, 0.25], ["Cd", "4e", 0, 0.9357, 0.25], ["Cd", "8f", 0.2478, 0.3127, 0.75], ["In", "8f", 0.0321, 0.3124, 0.8782], ["In", "8f", 0.218, 0.0625, 0.6221], ["Te", "8f", 0.0756, 0.1875, 0.552], ["Te", "8f", 0.0979, 0.0718, 0.1795], ["Te", "8f", 0.1172, 0.4477, 0.6793], ["Te", "8f", 0.1331, 0.3033, 0.3205], ["Te", "8f", 0.1525, 0.1774, 0.8206], ["Te", "8f", 0.1746, 0.4374, 0.9479]]}}, "values": {"volume_Å3_per_atom": 45.2, "density_g_per_cm3": 4.55, "formation_energy_eV_per_atom": -0.685, "band_gap_eV": 0.81, "least_direct_gap_eV": 0.81, "magnetic_order": "none"}, "measured": ["Measured at an unlisted temperature: a = 12.523 Å, b = 12.517 Å, c = 24.441 Å and β = 97.38° (Li et al., Chemistry of Materials, 2013; COD 4001777). The relaxed volume is 14.2% larger. In the measured cell, the relaxed fractional coordinates put every atom within 0.08 Å of its measured place."], "notes_on_the_results": {"notes": ["Relaxed CsCdInTe₃: space group C2/c, 48 atoms in the primitive cell, 45.20 Å³ per atom, 4.55 g/cm³", "Neighbours: Cs1 and Cs2 have 8 Te (6 at 3.93 to 4.05 and 2 at 4.69 to 4.71 Å) and 2 Cs at 4.63 to 4.66 Å. Cd1, Cd2 and Cd3 have 4 Te at 2.93 to 2.96 Å [CdTe₄ tetrahedron, angles 104 to 119°]. In1 and In2 have 4 Te at 2.90 to 2.93 Å [InTe₄ tetrahedron, angles 105 to 119°]. Te1 and Te6 have 2 In at 2.93 Å (105° apart) and 4 Cs (2 at 3.93 to 3.94 and 2 at 4.69 to 4.71 Å). Te2, Te3, Te4 and Te5 have 1 In at 2.90 to 2.91 Å, 2 Cd at 2.93 to 2.96 Å and 2 Cs at 4.05 Å.", "Formation energy: −0.685 eV per atom, from bcc Cs (space group Im-3m), hcp Cd (space group P6_3/mmc), tetragonal In (space group I4/mmm) and trigonal Te (space group P3_121).", "Magnetism: no moments survive from a start with parallel spins.", "Band gap (vdW-DF2): 0.81 eV, direct, at Γ. Spin–orbit coupling, which is left out, may narrow this gap. In our tests on 257 tellurides, pooled over methods from PBE and r²SCAN to hybrids and G₀W₀, it took 0.2 eV off the gap in the median, and up to 0.6."]}, "run_times": {"this_calculation": ["The learned potential PET-MAD, first guess at the structure, which DFT may not use (48 atoms): 14 s on 4 vCPUs (AMD EPYC).", "VASP, vdW-DF2 single point, 2 runs (48 atoms): 15 min (4 k-points, spin-polarised, light settings) and 73 min (32 k-points) on 32 vCPUs (AMD EPYC).", "The learned potential PET-OMat, finite-difference Hessian to precondition DFT's relaxation, 2 runs (48 atoms): 15 s each on 4 vCPUs (AMD EPYC).", "VASP, vdW-DF2 relaxation, 2 runs (48 atoms): 72 min (15 k-points, 3 steps) and 1.9 h (9 k-points, 5 steps) on 32 vCPUs (AMD EPYC).", "VASP, vdW-DF2 single point with band energies (48 atoms, 15 k-points, bands at 46 k-points): 3.7 h on 32 vCPUs (AMD EPYC).", "Together these used 267 vCPU-hours."]}}